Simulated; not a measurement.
{"material": "Hf0.5Zr0.5O2 with Zn on 6.25% of the cation sites and W on 6.25% of the cation sites, stress-free", "wanted": "its permittivity, stiffness and piezoelectric constants", "series": ["Hf0.5Zr0.5O2 with 2 X on cation sites and 2 W on cation sites, in a cell of 32 formula units, stress-free: the element X changes", "Hf0.5Zr0.5O2 with n Zn on cation sites and n W on cation sites, in a cell of 32 formula units, stress-free: the number n changes", "Fluorite oxides with 2 Zn on cation sites and 2 W on cation sites, in a cell of 32 formula units, stress-free: the host changes"], "method": "Plane-wave PAW DFT in our DFT code, at 0 K, in a neutral periodic cell of 32 formula units, Hf14Zr14Zn2W2O64, with a smooth cutoff centred at 570 eV (510 in HSE06). Structures were searched with the learned potential PET-MAD, and relaxed on the forces of r²SCAN+rVV10. The cations are in one fixed quasi-random arrangement. The search for the tetragonal phase leans against forms in which Hf and Zr lose their eighth bond, so such a form can lie lower. The cell's edges are relaxed and its angles held, but for the monoclinic one. Values in r²SCAN, PBEsol, LDA and HSE06 are each relaxed again in that functional, on its own lattice. Gaps are between the last filled and the first empty level on four k-points that include Γ, after a search for lower electronic states. Optical permittivities and Born charges are by perturbation theory, on k-points that our DFT code refines. The ions' harmonic response, the stiffness and the Berry phases are by finite differences on the k-point (¼, ¼, ¼), and in HSE06 on those four points.", "definitions": "Permittivities are relative and at fixed strain, stiffnesses are at fixed field, and piezoelectric constants are the proper ones. All are those of one domain, with no part from moving walls, hopping defects or a change of phase. Axes 1, 2 and 3 are x, y and z, which lie along or near each cell's a, b and c. In the polar phase a is the long axis, and c points along the polarisation as counted from the fluorite structure. The tetragonal phase has a cell like the fluorite's, and its fourfold axis is that of its largest shift, which is usually a. d33f is along c, with the plane across it clamped. A mean is a third of the trace. The effective polar frequency is that at which one vibration with all the Born charges' strength would give the ions' part of the permittivity. The shifts are means along axis 3, for a field or a strain along it, and linearity is tested only there. Coordinations are Hoppe's effective ones.", "known_errors": ["Mean errors of r²SCAN+rVV10 against measurements at room temperature, with marks that were set beforehand: monoclinic and polar fluorites' static permittivity, 17% on 4 values (mark 25%); bulk yttria-stabilised zirconia's static permittivity, 21% on 4 values (mark 20%) and 44% on 1 change with doping, which misses; doped tetragonal and cubic films' static permittivity, 41% on 6 values (mark 25%), which misses; yttria-stabilised zirconia's optical permittivity, 9% on 1 value (mark 10%).", "For HfO2 and its alloys alone, the sizes were off by these amounts: static permittivity −31 to +145% (8 values).", "For ZrO2 and its alloys alone, the sizes were off by these amounts: static permittivity −11 to +27% (6 values); optical permittivity +9% (1 value).", "Laboratories differ by up to about half on these permittivities. Stiffnesses, piezoelectric constants, strained films and uncompensated vacancies weren't checked against measurements.", "Against denser k-meshes, in one or two doped cells, the semilocal permittivities, stiffnesses and e33 moved by 0.2% at most, and the shears' e by under 2%, but the one k-point splits tetragonal HfO2's two equal principal values by up to 6%.", "In 16 polar cells VASP, along our DFT code's patterns of shifts, differed on average by 2.9% in the ions' part of ε33, 3.7% in e33 and 0.6% in C33.", "In 3 doped hafnias, the standard deviation between two or three quasi-random arrangements was 0 to 2% in the monoclinic phase's mean static permittivity, 1 to 5% in the polar one's, 18 to 39% in the tetragonal one's and 7 to 43% in e33.", "In 5 doped zirconias, the standard deviation between two or three quasi-random arrangements was 0 to 1% in the monoclinic phase's mean static permittivity, 1 to 10% in the polar one's, 2 to 7% in the tetragonal one's and 3 to 32% in e33."], "doubts": ["Some of these results are doubtful; see the notes after them."], "phases": {"polar orthorhombic (Pca2₁)": {"mean_static_permittivity": {"r²SCAN+rVV10": 24.3, "r²SCAN": 25.4, "PBEsol": 25.7, "LDA": 24.0, "HSE06": 24.7}, "static_permittivity_11_22_33": {"r²SCAN+rVV10": [21.0, 26.4, 25.4], "r²SCAN": [21.5, 27.9, 26.7], "PBEsol": [22.4, 28.6, 26.2], "LDA": [21.2, 26.6, 24.3], "HSE06": [20.7, 27.2, 26.2]}, "mean_optical_permittivity": {"r²SCAN+rVV10": 5.03, "r²SCAN": 4.99, "PBEsol": 5.49, "LDA": 5.51, "HSE06": 4.63}, "e33_C_per_m2": {"r²SCAN+rVV10": -1.59, "r²SCAN": -1.55, "PBEsol": -1.47, "LDA": -1.61, "HSE06": -1.56}, "e31_C_per_m2": {"r²SCAN+rVV10": -2.2, "r²SCAN": -2.7, "PBEsol": -2.09, "LDA": -1.65, "HSE06": -2.9}, "e32_C_per_m2": {"r²SCAN+rVV10": -1.7, "r²SCAN": -1.8, "PBEsol": -1.61, "LDA": -1.51, "HSE06": -1.8}, "e15_C_per_m2": {"r²SCAN+rVV10": -0.31, "r²SCAN": -0.41, "PBEsol": -0.3, "LDA": -0.2, "HSE06": -0.46}, "e24_C_per_m2": {"r²SCAN+rVV10": 0.68, "r²SCAN": 0.65, "PBEsol": 0.71, "LDA": 0.73, "HSE06": 0.54}, "d33_pm_per_V": {"r²SCAN+rVV10": -2.3, "r²SCAN": -1.8, "PBEsol": -2.1, "LDA": -2.8, "HSE06": -1.8}, "d31_pm_per_V": {"r²SCAN+rVV10": -5.0, "r²SCAN": -7.9, "PBEsol": -5.0, "LDA": -2.7, "HSE06": -9.4}, "d32_pm_per_V": {"r²SCAN+rVV10": -2.1, "r²SCAN": -1.9, "PBEsol": -2.0, "LDA": -1.9, "HSE06": -1.6}, "d15_pm_per_V": {"r²SCAN+rVV10": -3.8, "r²SCAN": -5.6, "PBEsol": -3.8, "LDA": -2.3, "HSE06": -6.6}, "d24_pm_per_V": {"r²SCAN+rVV10": 8.1, "r²SCAN": 8.1, "PBEsol": 9.3, "LDA": 9.0, "HSE06": 6.5}, "d33f_pm_per_V": {"r²SCAN+rVV10": -4.31, "r²SCAN": -4.22, "PBEsol": -4.16, "LDA": -4.39, "HSE06": -4.21}, "C11_C22_C33_GPa": {"r²SCAN+rVV10": [343, 376, 370], "r²SCAN": [302, 371, 370], "PBEsol": [331, 361, 356], "LDA": [377, 381, 370], "HSE06": [284, 377, 377]}, "C23_C13_C12_GPa": {"r²SCAN+rVV10": [125, 100, 133], "r²SCAN": [122, 86, 115], "PBEsol": [123, 102, 131], "LDA": [133, 120, 154], "HSE06": [122, 77, 108]}, "C44_C55_C66_GPa": {"r²SCAN+rVV10": [84, 83, 111], "r²SCAN": [82, 74, 105], "PBEsol": [77, 77, 103], "LDA": [82, 86, 112], "HSE06": [84, 71, 103]}, "Hill_bulk_and_shear_moduli_GPa": {"r²SCAN+rVV10": [200, 103], "r²SCAN": [186, 98], "PBEsol": [195, 96], "LDA": [215, 103], "HSE06": [180, 98]}, "gap_eV": {"r²SCAN+rVV10": 2.85, "r²SCAN": 2.9, "PBEsol": 2.51, "LDA": 2.47, "HSE06": 4.11}, "lattice_constants_A": {"r²SCAN+rVV10": [5.243, 5.017, 5.052], "r²SCAN": [5.263, 5.029, 5.067], "PBEsol": [5.236, 5.014, 5.047], "LDA": [5.188, 4.975, 5.003], "HSE06": [5.258, 5.025, 5.063]}, "what_explains_them_in_r²SCAN+rVV10": {"volume_per_cation_site_A3": 33.22, "density_g_per_cm3": 8.277, "by_element": {"Zn": {"coordination": 5.4, "bond_A": 2.115, "bader_charge_e": 1.41, "mean_born_charge_e": 2.59, "shift_against_O_pm_per_MV_per_cm": 0.85, "shift_against_O_pm_per_percent_of_strain": -1.78}, "Hf": {"coordination": 6.6, "bond_A": 2.125, "bader_charge_e": 2.73, "mean_born_charge_e": 5.28, "shift_against_O_pm_per_MV_per_cm": 0.83, "shift_against_O_pm_per_percent_of_strain": -1.09}, "Zr": {"coordination": 6.6, "bond_A": 2.139, "bader_charge_e": 2.69, "mean_born_charge_e": 5.35, "shift_against_O_pm_per_MV_per_cm": 0.84, "shift_against_O_pm_per_percent_of_strain": -1.14}, "W": {"coordination": 6.3, "bond_A": 1.968, "bader_charge_e": 3.14, "mean_born_charge_e": 6.67, "shift_against_O_pm_per_MV_per_cm": 0.64, "shift_against_O_pm_per_percent_of_strain": -0.86}, "O": {"coordination": 3.3, "bond_A": 2.114, "bader_charge_e": -1.33, "mean_born_charge_e": -2.62}}, "largest_shear_stress_that_the_held_shape_leaves_GPa": 0.6, "anions'_mean_polar_shift_A": 0.276, "effective_polar_frequency_per_cm": 301, "ions'_part_of_the_permittivity_33": {"linear": 20.4, "between fields of ±1 MV/cm": 20.4}, "with_the_ions_clamped": {"e33_C_per_m2": 0.63, "C33_GPa": 438}, "ions'_part_of_e33_C_per_m2": {"linear": -2.21, "between strains of ±0.5%": -2.22}}}, "tetragonal (P4₂/nmc)": {"mean_static_permittivity": {"r²SCAN+rVV10": 60.6, "r²SCAN": 34.2, "PBEsol": 33.6, "LDA": 67.3, "HSE06": 29.9}, "static_permittivity's_principal_values": {"r²SCAN+rVV10": [19.3, 62.1, 100.5], "r²SCAN": [19.0, 36.0, 47.4], "PBEsol": [20.2, 35.2, 45.3], "LDA": [20.2, 66.4, 115.3], "HSE06": [18.8, 30.2, 40.7]}, "mean_optical_permittivity": {"r²SCAN+rVV10": 4.97, "r²SCAN": 4.89, "PBEsol": 5.37, "LDA": 5.47, "HSE06": 4.55}, "gap_eV": {"r²SCAN+rVV10": 3.21, "r²SCAN": 3.24, "PBEsol": 2.84, "LDA": 2.81, "HSE06": 4.44}, "lattice_constants_A": {"r²SCAN+rVV10": [5.231, 5.058, 5.057], "r²SCAN": [5.276, 5.073, 5.086], "PBEsol": [5.241, 5.055, 5.075], "LDA": [5.149, 5.014, 5.009], "HSE06": [5.271, 5.069, 5.086]}, "share_of_Hf_and_Zr_with_eight_bonds_of_those_that_vacancies_allow": {"r²SCAN+rVV10": 0.71, "r²SCAN": 0.43, "PBEsol": 0.39, "LDA": 0.79, "HSE06": 0.32}, "no_value": {"r²SCAN+rVV10": "It's unstable against some strain, so nothing that rests on its stiffness is given."}, "what_explains_them_in_r²SCAN+rVV10": {"volume_per_cation_site_A3": 33.45, "density_g_per_cm3": 8.219, "by_element": {"Zn": {"coordination": 4.2, "bond_A": 2.013, "bader_charge_e": 1.39, "mean_born_charge_e": 2.46, "shift_against_O_pm_per_MV_per_cm": 9.82}, "Hf": {"coordination": 6.2, "bond_A": 2.12, "bader_charge_e": 2.73, "mean_born_charge_e": 5.3, "shift_against_O_pm_per_MV_per_cm": 4.31}, "Zr": {"coordination": 6.3, "bond_A": 2.133, "bader_charge_e": 2.69, "mean_born_charge_e": 5.37, "shift_against_O_pm_per_MV_per_cm": 3.78}, "W": {"coordination": 5.4, "bond_A": 1.91, "bader_charge_e": 3.14, "mean_born_charge_e": 6.75, "shift_against_O_pm_per_MV_per_cm": 8.8}, "O": {"coordination": 3.0, "bond_A": 2.098, "bader_charge_e": -1.33, "mean_born_charge_e": -2.62}}, "largest_shear_stress_that_the_held_shape_leaves_GPa": 0.5, "anions'_mean_tetragonal_shift_along_a_b_c_A": [0.32, 0.02, 0.01], "effective_polar_frequency_per_cm": 176, "ions'_part_of_the_permittivity_33": {"linear": 85.5, "between fields of ±1 MV/cm": 110.6}}}, "monoclinic (P2₁/c)": {"mean_static_permittivity": {"r²SCAN+rVV10": 20.0, "r²SCAN": 20.4, "PBEsol": 21.0, "LDA": 19.9, "HSE06": 19.8}, "static_permittivity's_principal_values": {"r²SCAN+rVV10": [16.4, 21.2, 22.3], "r²SCAN": [16.8, 21.6, 22.9], "PBEsol": [17.4, 22.1, 23.6], "LDA": [16.4, 20.8, 22.3], "HSE06": [16.5, 20.8, 22.1]}, "mean_optical_permittivity": {"r²SCAN+rVV10": 4.87, "r²SCAN": 4.83, "PBEsol": 5.3, "LDA": 5.32, "HSE06": 4.48}, "Hill_bulk_and_shear_moduli_GPa": {"r²SCAN+rVV10": [169, 89]}, "gap_eV": {"r²SCAN+rVV10": 2.84, "r²SCAN": 2.87, "PBEsol": 2.51, "LDA": 2.45, "HSE06": 4.06}, "lattice_constants_A": {"r²SCAN+rVV10": [5.259, 5.095, 5.186], "r²SCAN": [5.3, 5.12, 5.181], "PBEsol": [5.268, 5.1, 5.174], "LDA": [5.209, 5.053, 5.142], "HSE06": [5.303, 5.125, 5.164]}, "what_explains_them_in_r²SCAN+rVV10": {"angles_deg": [90.0, 90.0, 99.1], "volume_per_cation_site_A3": 34.3, "density_g_per_cm3": 8.015, "by_element": {"Zn": {"coordination": 4.8, "bond_A": 2.066, "bader_charge_e": 1.41, "mean_born_charge_e": 2.57, "shift_against_O_pm_per_MV_per_cm": 0.8}, "Hf": {"coordination": 6.7, "bond_A": 2.123, "bader_charge_e": 2.72, "mean_born_charge_e": 5.22, "shift_against_O_pm_per_MV_per_cm": 0.56}, "Zr": {"coordination": 6.6, "bond_A": 2.134, "bader_charge_e": 2.68, "mean_born_charge_e": 5.29, "shift_against_O_pm_per_MV_per_cm": 0.57}, "W": {"coordination": 6.3, "bond_A": 1.966, "bader_charge_e": 3.14, "mean_born_charge_e": 6.83, "shift_against_O_pm_per_MV_per_cm": 0.61}, "O": {"coordination": 3.3, "bond_A": 2.112, "bader_charge_e": -1.32, "mean_born_charge_e": -2.59}}, "effective_polar_frequency_per_cm": 335, "ions'_part_of_the_permittivity_33": {"linear": 16.1, "between fields of ±1 MV/cm": 16.1}}}}, "changes": {"from": "Hf0.5Zr0.5O2, stress-free", "the polar phase's mean static permittivity": {"r²SCAN+rVV10": 1.4, "r²SCAN": 1.8, "PBEsol": 1.5, "LDA": 1.3, "HSE06": 2.0, "methods_agree_on_the_sign": "yes"}, "the polar phase's e33, in C/m²": {"r²SCAN+rVV10": -0.07, "r²SCAN": -0.18, "PBEsol": -0.03, "LDA": 0.0, "HSE06": -0.21, "methods_agree_on_the_sign": "too close to tell"}, "the polar phase's d33 with its plane clamped, in pm/V": {"r²SCAN+rVV10": -0.43, "r²SCAN": -0.74, "PBEsol": -0.34, "LDA": -0.23, "HSE06": -0.89, "methods_agree_on_the_sign": "yes"}, "the tetragonal phase's mean static permittivity": {"r²SCAN+rVV10": 0.4, "r²SCAN": -43.1, "PBEsol": -29.8, "LDA": 21.1, "HSE06": -33.0, "methods_agree_on_the_sign": "no"}, "the monoclinic phase's mean static permittivity": {"r²SCAN+rVV10": 1.5, "r²SCAN": 1.6, "PBEsol": 1.6, "LDA": 1.4, "HSE06": 1.7, "methods_agree_on_the_sign": "yes"}}, "r²SCAN+rVV10_structure_of_the_polar_phase": {"cell_A": [[10.486, 0.0, 0.0], [0.0, 10.033, 0.0], [0.0, 0.0, 10.103]], "fractional_positions": {"Zn": "0.9856 0.0024 0.9885; 0.4750 0.5093 0.4923", "Hf": "0.9811 0.9890 0.5031; 0.0145 0.7636 0.2501; 0.9878 0.4910 0.4987; 0.0180 0.2539 0.7453; 0.7302 0.7564 0.5024; 0.7360 0.2574 0.4987; 0.5112 0.7529 0.7424; 0.5156 0.7594 0.2503; 0.4838 0.4923 0.0024; 0.5139 0.2619 0.7492; 0.2622 0.9880 0.2445; 0.2322 0.7585 0.9998; 0.2321 0.7586 0.4995; 0.2302 0.2517 0.9981", "Zr": "0.0155 0.7615 0.7539; 0.9882 0.4895 0.0004; 0.0197 0.2519 0.2456; 0.7662 0.9886 0.7558; 0.7697 0.9893 0.2484; 0.7389 0.7614 0.0072; 0.7672 0.4947 0.2501; 0.7323 0.2517 0.0070; 0.4861 0.9907 0.9969; 0.4863 0.9911 0.5059; 0.2629 0.9881 0.7538; 0.2693 0.4899 0.7473; 0.2669 0.4943 0.2517; 0.2383 0.2587 0.5010", "W": "0.7688 0.4866 0.7511; 0.5143 0.2658 0.2587", "O": "0.8631 0.8437 0.8709; 0.8797 0.8528 0.6246; 0.8672 0.8550 0.3782; 0.8761 0.8476 0.1307; 0.9287 0.5770 0.8081; 0.8114 0.5823 0.5826; 0.9329 0.5920 0.3231; 0.8150 0.5836 0.0664; 0.8542 0.3583 0.8667; 0.8877 0.3573 0.6254; 0.8626 0.3591 0.3759; 0.8858 0.3541 0.1219; 0.9292 0.0914 0.8094; 0.8127 0.0895 0.5683; 0.9287 0.0934 0.3272; 0.8148 0.0886 0.0726; 0.6152 0.8772 0.8736; 0.6316 0.8951 0.6259; 0.6171 0.8970 0.3758; 0.6310 0.8971 0.1247; 0.6898 0.6371 0.8095; 0.5673 0.6620 0.5686; 0.6841 0.6610 0.3214; 0.5701 0.6571 0.0716; 0.6207 0.4005 0.8757; 0.6560 0.3873 0.6402; 0.6027 0.3868 0.3788; 0.6288 0.3890 0.1345; 0.6732 0.1515 0.8344; 0.5673 0.1633 0.5708; 0.6767 0.1705 0.3118; 0.5593 0.1641 0.0857; 0.3654 0.8523 0.8744; 0.3819 0.8544 0.6255; 0.3667 0.8636 0.3735; 0.3868 0.8532 0.1228; 0.4360 0.5895 0.8246; 0.3124 0.5958 0.5752; 0.4306 0.5926 0.3098; 0.3153 0.5841 0.0658; 0.3694 0.3532 0.8790; 0.3850 0.3537 0.6245; 0.3714 0.3435 0.3642; 0.3942 0.3473 0.1306; 0.4339 0.0889 0.8155; 0.3167 0.0863 0.5650; 0.4425 0.1062 0.3112; 0.3164 0.0842 0.0646; 0.1169 0.8941 0.8793; 0.1304 0.8930 0.6268; 0.1139 0.8980 0.3770; 0.1410 0.8821 0.1328; 0.1775 0.6547 0.8236; 0.0623 0.6617 0.5677; 0.1818 0.6606 0.3226; 0.0637 0.6568 0.0712; 0.1123 0.3879 0.8738; 0.1341 0.3951 0.6232; 0.1179 0.3935 0.3744; 0.1391 0.3924 0.1227; 0.1854 0.1613 0.8162; 0.0676 0.1594 0.5680; 0.1875 0.1572 0.3181; 0.0701 0.1570 0.0716"}}, "notes_on_the_results": {"doubts": ["In every method the tetragonal cell has distorted with the cell's own period, and only 32 to 79% of the Hf and Zr that could have eight bonds keep them. That can halve its permittivity.", "In r²SCAN+rVV10 the tetragonal cell would deform if it were wholly free, so its permittivity is only that of a held cell. The other methods weren't tested for that.", "The tetragonal phase's ions don't respond linearly to fields of ±1 MV/cm in r²SCAN+rVV10, so its linear values may hold only for much smaller ones.", "The methods disagree widely on the tetragonal phase's mean static permittivity: from 29.9 to 67.3."]}, "run_times": ["one phase's search with PET-MAD, and its r²SCAN+rVV10 relaxations in our DFT code, 6 runs (96 atoms): 186 to 1,123 s each on 8 vCPUs (AMD EPYC, Intel Xeon).", "r²SCAN+rVV10 relaxations and responses to fields and strains, for 3 phases, in our DFT code (96 atoms): 3,191 s on 16 vCPUs (AMD EPYC).", "the phases relaxed again in r²SCAN, in our DFT code, with steps from PET-MAD (96 atoms): 541 s on 8 vCPUs (Intel Xeon).", "r²SCAN relaxations and responses to fields and strains, for 3 phases, in our DFT code (96 atoms): 3,925 s on 16 vCPUs (Intel Xeon Platinum 8488C).", "the phases relaxed again in PBEsol, in our DFT code, with steps from PET-MAD (96 atoms): 199 s on 8 vCPUs (AMD EPYC).", "PBEsol relaxations and responses to fields and strains, for 3 phases, in our DFT code (96 atoms): 1,564 s on 16 vCPUs (Intel Xeon).", "the phases relaxed again in LDA, in our DFT code, with steps from PET-MAD (96 atoms): 310 s on 8 vCPUs (Intel Xeon).", "LDA relaxations and responses to fields and strains, for 3 phases, in our DFT code (96 atoms): 2,273 s on 16 vCPUs (Intel Xeon Platinum 8488C).", "HSE06 relaxations and responses to fields and strains, for 3 phases, in our DFT code (96 atoms): 479 s on one H100."]}